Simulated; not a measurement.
{"formula": "FeV2O6", "space_group": "P-1", "property": "magnetic ground state among collinear orders", "method": {"name": "r²SCAN+U (U = 2.5 eV on Fe and 1 eV on V)", "program": "dft", "known_error": "On oxides and halides with a U in our tests, it told rightly whether a magnet has a net moment or is an antiferromagnet in 158 of 184, missed measured ordered moments by 0.3 μB on average, and gave an order to 10 of 11 that really have none. Its competing phases and elements may have used any of our builds. Put on one zero, their energies agreed within 0.13 meV per atom in nine of ten, but about one magnetic run in fifty ended in another state."}, "notes": ["The moments are spins alone, and a site's is that within a sphere whose radius is about 0.4 of its atom's shortest bond.", "A label such as Fe1 counts that element's sites, in the structure's order.", "In our tests on oxides, the gap in r²SCAN with a U missed measured ones by 0.5 eV on average, and was about as often too wide as too narrow."], "caution": "Some of these results are doubtful; see the notes after them.", "values": {"magnetic_order": "antiferromagnetic", "kind_of_order_is_decided_in_this_method": true, "net_moment_μB_per_formula_unit": 0.0, "site_moments_μB": {"Fe1": [3.4, -3.4], "Fe2": [3.44, -3.44], "V1": [0.04, -0.04], "O3": [0.03, -0.03]}, "list_of_orders": [{"order": "the ground state's order (spins opposed in all of the Fe2–Fe2 pairs at 2.96 Å, all of the Fe1–Fe1 pairs at 4.85 Å and none of the Fe1–Fe2 pairs at 7.12 Å)", "energy_meV_per_magnetic_atom": -4.0}, {"order": "spins opposed in all of the Fe2–Fe2 pairs at 2.96 Å, all of the Fe1–Fe1 pairs at 4.85 Å and all of the Fe1–Fe2 pairs at 7.12 Å", "energy_meV_per_magnetic_atom": -4.0}, {"order": "spins opposed in all of the Fe2–Fe2 pairs at 2.96 Å, none of the Fe1–Fe1 pairs at 4.85 Å and all of the Fe1–Fe2 pairs at 7.12 Å", "energy_meV_per_magnetic_atom": -3.6}, {"order": "parallel spins", "energy_meV_per_magnetic_atom": 0}]}, "structure": {"cell": {"a": 4.849, "b": 7.239, "c": 8.864, "alpha": 102, "beta": 89.95, "gamma": 93.77}, "sites": [["Fe", "1a", 0, 0, 0], ["Fe", "2i", 0.012, 0.0168, 0.6679], ["V", "2i", 0.1214, 0.5803, 0.7632], ["V", "2i", 0.4579, 0.7107, 0.106], ["V", "2i", 0.4589, 0.7109, 0.4697], ["O", "2i", 0.1083, 0.8173, 0.7989], ["O", "2i", 0.1741, 0.8421, 0.4801], ["O", "2i", 0.1773, 0.8438, 0.1406], ["O", "2i", 0.1975, 0.5234, 0.2525], ["O", "2i", 0.3001, 0.5276, 0.9229], ["O", "2i", 0.3, 0.524, 0.5855], ["O", "2i", 0.3446, 0.1676, 0.9907], ["O", "2i", 0.3454, 0.1691, 0.3934], ["O", "2i", 0.3691, 0.2203, 0.7018]], "relaxed_in": "r²SCAN+U (U = 2.5 eV on Fe and 1 eV on V)", "starting_structure": "a guess, made by putting other elements into another crystal's structure, and relaxing or resizing it with learned potentials"}, "ground_state": {"method": "r²SCAN+U", "program": "dft", "energy_above_hull_meV_per_atom": 26}, "notes_on_the_results": {"notes": ["By their coarse meshes of k-points, the list's energies can be several meV off.", "Another structure of this formula, one from the Materials Project in space group C2/c, lies 11 meV per atom below the crystal.", "Spins are opposed in all of the Fe2–Fe2 pairs at 2.94 Å and in none of the Fe1–Fe2 pairs at 2.97 Å. The spins form (101) layers 1.3 to 1.5 Å apart, three up and three down.", "This is the lowest state found from 18 collinear starts. The list's distances and energies, per Fe, are from rougher runs with fewer k-points, on the structure relaxed from parallel spins. With the two compared states relaxed and with the full k-points, this state lies 4.4 meV per Fe below parallel spins. The list leaves out further states, from −3.6 up.", "The electrons with a U may settle in several states, and this is the lowest that a search found in this cell."]}}